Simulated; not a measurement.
{"formula": "Sc2InAl", "space_group": "Pmmm", "property": "orbital make-up of the electronic states", "method": {"name": "r²SCAN, with Löwdin's projections of the states", "program": "our DFT code", "known_error": "In our tests on 61 crystals, our DFT code and VASP agreed within 0.05 eV on a centre and 1 point on a share nine times in ten, but another choice of orbitals often changes a share by 10 to 60% of itself, and typically moves a centre by 0.1 eV, or by 0.3 for an early metal's d and 0.7 for a metal's p."}, "notes": ["Our DFT code projects the states on free atoms' orbitals, made orthogonal by Löwdin's method, and our own script averages over energy, so counts and shares are approximate.", "A shell's centre is the mean energy of the middle 80% of its filled states, over all its element's atoms, and its marks are the means around their 10% and 90% points. Its count includes its share of the bonds, so a formally empty shell has one too.", "Energies are from the Fermi level, and states are counted down to −17 eV. A shell may have gaps between its marks, so its centre is a mean and needn't be a level. Weight in a distant band can pull a mark far out, and the centre too.", "Densities of states are of both spins, and are converged to about 5%, except beside narrow peaks and in dips. Those at the Fermi level are averaged over about 0.1 eV, so beside a steep edge they take in its tail.", "The rest of the states lies in shells that aren't named, such as most elements' outer s, or in no orbital, as between the atoms. Most metals' empty p shells aren't projected on, so their neighbours' counts and shares take in part of that weight.", "The d shell of Sc is wide enough to take in part of the neighbours' states, so its weight in the filled states and at the Fermi level can be too high.", "These states are calculated without spin–orbit coupling, which would split In 5p.", "The remaining notes are on the crystal's structure and ground state.", "r²SCAN can give a metal moments that are too large, or that the real one lacks, and can choose the wrong order."], "caution": "The crystal's structure or ground state is in some doubt; see the notes after the results.", "values": {"filled_shells": {"Sc 3d": {"electrons_per_atom": 1.9, "centre_eV": -1.53, "lower_mark_eV": -4.5, "upper_mark_eV": -0.3}, "In 5s": {"electrons_per_atom": 1.1, "centre_eV": -6.07, "lower_mark_eV": -8.1, "upper_mark_eV": -2.9}, "In 5p": {"electrons_per_atom": 2.5, "centre_eV": -2.61, "lower_mark_eV": -6.2, "upper_mark_eV": -0.8}, "Al 3p": {"electrons_per_atom": 2.4, "centre_eV": -2.49, "lower_mark_eV": -5.9, "upper_mark_eV": -0.8}}, "states_at_the_fermi_level_per_eV_per_atom": 0.51, "mean_states_per_eV_per_atom_in_ranges_from_the_fermi_level": {"−1.5 to 0 eV": 0.61, "−0.3 to 0 eV": 0.44, "0 to 0.3 eV": 0.58, "0 to 1.5 eV": 0.74}, "shares_at_the_fermi_level_percent": {"Sc 3d": 74, "Al 3p": 10, "In 5p": 8, "the rest": 8}, "states_at_the_fermi_level_per_eV_per_atom_of_its_element": {"Sc 3d": 0.75, "In 5s": 0.009, "In 5p": 0.17, "Al 3p": 0.2}}, "structure": {"cell": {"a": 3.136, "b": 4.27, "c": 6.209}, "sites": [["Sc", "2q", 0, 0, 0.2583], ["In", "1f", 0.5, 0.5, 0], ["Al", "1h", 0.5, 0.5, 0.5]], "relaxed_in": "r²SCAN", "starting_structure": "a calculated one from the Alexandria database"}, "ground_state": {"method": "r²SCAN", "program": "our DFT code", "energy_above_hull_meV_per_atom": 14, "magnetic_order": "antiferromagnetic"}, "notes_on_the_results": {"notes": ["Within 1.5 eV of the Fermi level the density of states, per eV and atom and averaged over about 0.1 eV, is highest (1.05) at +0.75 eV. Within 1.5 eV of the Fermi level it is lowest (0.42) at −0.15 eV.", "The remaining notes are on the crystal's structure and ground state.", "Another structure of this formula, one from Alexandria in space group P4/mmm, lies 5 meV per atom below the crystal."]}, "run_times": {"this_property": ["Our DFT code, r²SCAN single point with density of states (8 atoms, 264 k-points, 1,848-point k-mesh for the density of states, spin-polarised): 19 s on 16 vCPUs (Intel Xeon)."]}}